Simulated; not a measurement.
{"series": "The residual resistivity of W2N (fcc metal with ordered N in half of its octahedral holes) with defects, about 6 for each 100 of all the crystal's sites", "what_changes": "the defect", "about": "These values are gathered from the members' own records, and the series may have further members that aren't given here. A pair of members is compared in the methods that have both. The methods disagree on it if two put it in opposite orders, each by more than any stated margin, and it's otherwise too close to tell if one is within that margin. Signs are counted likewise. A percentage is null where the mean size is within the margin. Agreement between methods doesn't show that they're right.", "quantities": [{"quantity": "the residual resistivity, in µΩ·cm", "methods_and_checks": ["The Kubo–Greenwood formula on plane-wave DFT in VASP, with our own extrapolation from an added scattering rate η to none, in three random supercells of about 200 sites, with their atoms at rest after relaxations by a learned potential and then PBEsol. The cells' scatter leaves a value unsure by several per cent or more, in all the methods alike, so close members' order is unsure. We didn't calculate whether a crystal would hold so much disorder. We compared about 680 of our results with about 3 defects for each 100 sites, in PBEsol, with the dilute limit by another method and program, which they needn't match exactly. In hosts with ample carriers, about 530 defects with no spin gave a median of 0.99 times that limit, with four fifths between 0.78 and 1.22 times, and all between 0.3 and 2.5. Another 70 weak scatterers, whose limit is under 5 µΩ·cm, gave 0.8 to 2.3 times, and 34 that were run with spin 0.2 to 1.9. In semimetals and other hosts with few carriers, 46 gave 0.1 to 3.3 times. That leaves out the cases that we call unresolved and ten whose guests lay in another place, and no larger amount was compared. The functionals share these errors, so their spread is no bound on them. This method narrowly passed its lab check on crystals. r²SCAN (or PBEsol, for three with moments) was off by a factor of 1.32 on average, where our limit for passing is 1.35, against the measured residual resistivities of 21 crystals with 2 to 26% of vacancies or solutes. It gave 0.6 to 1.3 times the measured value, but 3.5 times for one nitride whose perfect crystal is unstable. It put in the right order all ten pairs that differ only in amount, and whose measured values differ by over 20%. None had interstitials or exchanged atoms, and none was of NiAl, TiN, Ru, Mo, Rh or Ir."], "members": [{"member": "Al on sites of W", "note": "In our other runs this crystal has imaginary harmonic phonons in PBEsol, though those hadn't converged with their meshes, and the perfect supercell's atoms moved little here. ", "r²SCAN": 96.4, "PBEsol": 93.8, "LDA": 93.6}, {"member": "Cl on sites of N", "note": "In our other runs this crystal has imaginary harmonic phonons in PBEsol, though those hadn't converged with their meshes, and the perfect supercell's atoms moved little here. In the relaxation up to 11% of a cell's atoms on sites moved by over 0.6 Å, so the lattice has partly rebuilt itself, and the name says only how it began. A cell changed its shape by 6%, which a film's surroundings might not allow. A relaxation stopped early, with forces of up to 0.50 eV/Å and pressures of up to 0.1 GPa.", "r²SCAN": 150.0, "PBEsol": 142.0, "LDA": 141.0}, {"member": "H on sites of N", "note": "In our other runs this crystal has imaginary harmonic phonons in PBEsol, though those hadn't converged with their meshes, and the perfect supercell's atoms moved little here. ", "r²SCAN": 57.3, "PBEsol": 54.7, "LDA": 54.1}, {"member": "O on sites of N", "note": "In our other runs this crystal has imaginary harmonic phonons in PBEsol, though those hadn't converged with their meshes, and the perfect supercell's atoms moved little here. ", "r²SCAN": 36.8, "PBEsol": 34.9, "LDA": 34.6}, {"member": "Si on sites of W", "note": "In our other runs this crystal has imaginary harmonic phonons in PBEsol, though those hadn't converged with their meshes, and the perfect supercell's atoms moved little here. In the relaxation up to 9 of a cell's atoms on sites moved by over 0.6 Å, so many of its defects may have changed their form, and the name says only how they began.", "r²SCAN": 118.0, "PBEsol": 113.0, "LDA": 113.0}, {"member": "vacancies on sites of N", "note": "In our other runs this crystal has imaginary harmonic phonons in PBEsol, though those hadn't converged with their meshes, and the perfect supercell's atoms moved little here. ", "r²SCAN": 69.2, "PBEsol": 66.6, "LDA": 66.3}, {"member": "vacancies on sites of W", "note": "In our other runs this crystal has imaginary harmonic phonons in PBEsol, though those hadn't converged with their meshes, and the perfect supercell's atoms moved little here. ", "r²SCAN": 137.0, "PBEsol": 130.0, "LDA": 130.0}], "agreement": {"margin": 2.0, "all methods": {"on_each_member's_sign": {"agree": 7, "disagree": 0}, "on_each_pair's_order": {"agree": 21, "disagree": 0}}, "PBEsol against r²SCAN": {"on_each_member's_sign": {"agree": 7, "disagree": 0}, "on_each_pair's_order": {"agree": 21, "disagree": 0}, "mean_difference": -4.24, "mean_absolute_difference_as_percent_of_the_mean_size": 4.5, "mean_absolute_difference_in_changes_between_members_as_percent_of_their_mean_size": 5.4}, "LDA against r²SCAN": {"on_each_member's_sign": {"agree": 7, "disagree": 0}, "on_each_pair's_order": {"agree": 21, "disagree": 0}, "mean_difference": -4.59, "mean_absolute_difference_as_percent_of_the_mean_size": 4.8, "mean_absolute_difference_in_changes_between_members_as_percent_of_their_mean_size": 5.6}}}]}